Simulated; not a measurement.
{"what": "Modifying a surface, as before an etch: added Br, on bare Mo(100)", "coverage": "8 Br atoms in the cell, which is 10.1 per nm², or 1 for each (1×1) cell of the unreconstructed face", "series": "The coverage changes, through 1, 2, 4, 6, 8 and 12 in the cell.", "method": "Plane-wave PAW DFT in our DFT code, with a smooth cutoff centred on 570 eV, a shifted 4×4 mesh, a dipole correction, and Gaussian smearing of 0.2 eV, extrapolated to zero. Slabs and gases were relaxed in r²SCAN+rVV10. RPBE and rev-vdW-DF2 are single points on the r²SCAN+rVV10 structures and lattice, and of those only rev-vdW-DF2 has dispersion. The cell keeps the untreated lattice, so a modified layer can be strained. Energies have no zero-point, thermal or spin–orbit terms, and none is a barrier. Each slab's energy had a search for lower electronic states, spin-polarised ones included. Each gas is the lowest of a few shapes, in each functional's own lowest spin, which needn't be the measured ground state.", "starting_surface": "Mo₅₆, over 79.1 Å². The slab was cut from the bulk crystal, with 7 atomic layers. The lowest 2 are held at the bulk's places. It lacks any reconstruction that needs a larger cell or another number of atoms, which the real clean face can have.", "search": "Basin hopping with short anneals, on the learned potentials PET-MAD-XS and PET-MAD-S (1.6), which have no spin, tried 16,870 structures, with the added atoms on the surface, in its bonds and beneath it. The lowest structures at a lower coverage (repeated at other sites), at a neighbouring coverage (after a further search) and with other added elements were also tried here, first on a learned potential. The surface's own atoms could move, but none was added or lost. A structure didn't count if a molecule had come off, if two like added atoms had bonded, if one lay among the held atoms, or if it stood over 6 Å above the starting top. DFT calculated 16 of them and relaxed 3, with PET-MAD-S choosing the optimiser's steps. The lowest in this cell needn't be the real surface's form, nor one that it can reach.", "known_errors": "This kind's check against measurements passed for structures, and missed for energies and levels. In r²SCAN+rVV10, 25 bond lengths of adatoms on metals, Si and Ge were off by a mean 1.3% (0.03 Å), and the commonest site was right in all 30 layers, though for I on Ni(100) the lowest structure was a rebuilt one, and not the measured overlayer. It overbound H, O, Cl and I on metals by a mean 12% of the bond to the free atom (0.41 eV in 14 cases, against a mark of 8%), and by 28% in the four with a halogen. On those 14, rev-vdW-DF2 erred by 12% and RPBE by 5%. They take the lowest calculated coverage, which can be below the measured one. In r²SCAN+rVV10, eight changes of a work function, ionisation energy or electron affinity were off by a mean 38% (0.51 eV, against a mark of 25%), and 11 of 12 measured signs were right. The largest error was 87% (2.6 eV), for O on diamond, where the search found a rebuilt layer that the real surface needn't have. Against nine measured enthalpies of reactions among main-group gases, the bare electronic energies were off by a mean 2% (0.16 eV) in r²SCAN+rVV10, 8% in RPBE, 5% in rev-vdW-DF2 and 2% in HSE06. Against four of tungsten's fluorides, which also lack spin–orbit coupling, r²SCAN+rVV10 overbound by a mean 7% (0.9 eV). Removal energies haven't been checked against measurements, and aren't etch rates. They can jump by several eV between coverages, with how well the hole heals. Of about 1,600 whose remaining atoms another calculation also reached, a fifth were over 10% lower with the rest in its lowest known form. RPBE's removal energies can be far below the others'. In one test each on Si, TiN and HfO₂, relaxing the slabs in RPBE at its own volume raised them by 1, 5 and 19% (up to 0.65 eV), which closed under a fifth of that difference. A second search, twice as hard and from another seed, ended over 0.05 eV a cell above or below the first in 3 of 78 plain overlayers, and in 33 of 76 rebuilt layers. Those 33 differed by a median 3% of the mean reaction energy (0.04 eV), and four by over 10%. On the same structures and one k-point, VASP differed from our DFT code by a mean 0.7% in both 173 reaction energies (0.01 eV) and 100 removal energies (0.03 eV). ", "doubts": ["Some of these results are doubtful; see the notes after them."], "lowest_structure_in_r²SCAN+rVV10": "The added atoms lie on the surface, and break none of its back bonds. New bonds among the surface's own atoms: 2 Mo–Mo.", "reaction_energies_eV (negative is downhill)": [{"reaction": "1/2 Br₂(g) → Br(surface)", "mean_from_the_starting_surface": {"r²SCAN+rVV10": -2.65, "RPBE": -1.79, "rev-vdW-DF2": -2.42}, "methods_on_its_sign": "they agree", "mean_from_6_to_8_in_the_cell": {"r²SCAN+rVV10": -1.48, "RPBE": -0.49, "rev-vdW-DF2": -1.38}}, {"reaction": "Br(g) → Br(surface)", "mean_from_the_starting_surface": {"r²SCAN+rVV10": -3.82, "RPBE": -2.91, "rev-vdW-DF2": -3.66}, "methods_on_its_sign": "they agree"}, {"reaction": "HBr(g) → Br(surface) + 1/2 H₂(g)", "mean_from_the_starting_surface": {"r²SCAN+rVV10": -2.12, "RPBE": -1.32, "rev-vdW-DF2": -1.98}, "methods_on_its_sign": "they agree"}], "taking_off_an_atom": {"about": "The energy to take one atom of the surface into the gas, alone or with ligands from within 5 Å. PET-MAD-S ranked up to 12 unlike atoms that have enough within that reach, mostly with only their own and the nearest others, and DFT relaxed what the easiest of those left behind. That had no further search, so each value is an upper bound on its reaction's energy in this cell. A lone atom was taken from a modified site. Bonds and moves are net changes, since a like atom can drop into the hole. Only these products were tried.", "from_this_surface": [{"leaves_as": "Mo(g)", "its_unpaired_electrons_in_r²SCAN+rVV10": 6, "energy_eV": {"r²SCAN+rVV10": 6.04, "RPBE": 5.63, "rev-vdW-DF2": 6.85}, "methods_on_the_sign": "they agree", "bonds_cut": {"Mo–Mo": 5, "Mo–Br": 3}, "net_bonds_gained_by_the_rest": {"Mo–Br": 3, "Mo–Mo": 1}, "atoms_tried": 1, "largest_move_of_the_rest_Å": 1.49, "doubts": ["Some of these results are doubtful; see the notes after them."], "notes_on_the_results": {"doubts": ["It's magnetic in r²SCAN+rVV10 (11.7 μB over all atoms) but hardly or not at all in RPBE, so that may be r²SCAN's known excess of magnetism."]}}, {"leaves_as": "MoBr₄(g)", "its_unpaired_electrons_in_r²SCAN+rVV10": 2, "energy_eV": {"r²SCAN+rVV10": 5.57, "RPBE": 1.85, "rev-vdW-DF2": 5.51}, "methods_on_the_sign": "they agree", "bonds_cut": {"Mo–Mo": 5, "Mo–Br": 9}, "net_bonds_gained_by_the_rest": {"Mo–Br": -2, "Mo–Mo": -1}, "its_ligands": "It had 3 of its 4 ligands, and took 1 from other atoms.", "atoms_tried": 3, "largest_move_of_the_rest_Å": 1.53, "doubts": ["Some of these results are doubtful; see the notes after them."], "with_the_rest_in_its_lowest_known_form": {"about": "Another calculation reached a lower structure of the remaining atoms, by taking Mo off the surface with added Br (4 in the cell), in another structure of that surface. Getting there from this one may take several hops, which weren't calculated.", "energy_eV": {"r²SCAN+rVV10": 5.3, "RPBE": 1.63, "rev-vdW-DF2": 5.28}, "doubts": ["Some of these results are doubtful; see the notes after them."], "notes_on_the_results": {"doubts": ["It's magnetic in r²SCAN+rVV10 (11.5 μB over all atoms) but hardly or not at all in RPBE, so that may be r²SCAN's known excess of magnetism."]}}, "notes_on_the_results": {"doubts": ["It's magnetic in r²SCAN+rVV10 (11.6 μB over all atoms) but hardly or not at all in RPBE, so that may be r²SCAN's known excess of magnetism."]}}, {"leaves_as": "MoBr₅(g)", "its_unpaired_electrons_in_r²SCAN+rVV10": 1, "energy_eV": {"r²SCAN+rVV10": 7.95, "RPBE": 3.72, "rev-vdW-DF2": 7.45}, "methods_on_the_sign": "they agree", "bonds_cut": {"Mo–Mo": 5, "Mo–Br": 13}, "net_bonds_gained_by_the_rest": {"Mo–Mo": 1, "Mo–Br": 1}, "its_ligands": "It had 3 of its 5 ligands, but by the net change it left 1 of those behind, and took 3 from other atoms.", "atoms_tried": 2, "largest_move_of_the_rest_Å": 1.49, "doubts": ["Some of these results are doubtful; see the notes after them."], "notes_on_the_results": {"doubts": ["It's magnetic in r²SCAN+rVV10 (11.7 μB over all atoms) but hardly or not at all in RPBE, so that may be r²SCAN's known excess of magnetism."]}}], "from_the_starting_surface": [{"leaves_as": "Mo(g)", "its_unpaired_electrons_in_r²SCAN+rVV10": 6, "energy_eV": {"r²SCAN+rVV10": 6.42, "RPBE": 5.95, "rev-vdW-DF2": 7.12}, "methods_on_the_sign": "they agree", "bonds_cut": {"Mo–Mo": 6}, "atoms_tried": 3, "largest_move_of_the_rest_Å": 0.22, "doubts": ["Some of these results are doubtful; see the notes after them."], "notes_on_the_results": {"doubts": ["It's magnetic in r²SCAN+rVV10 (11.4 μB over all atoms) but hardly or not at all in RPBE, so that may be r²SCAN's known excess of magnetism."]}}]}, "the_modified_layer": {"about": "All in r²SCAN+rVV10, as means over each group. For the surface's own atoms, two numbers are the values before and after the modification. Bonds are judged by distance. A back bond joins two of the starting surface's atoms, other than H and terminal groups, and counts as broken once it's 25% longer or another atom has gone into it. ICOHP (more negative for a stronger covalent bond, and not a bond energy) and the bond order ICOBI come from our DFT code's own, still provisional projection, and compare only between bonds of the same elements. Bader's charges are left out where their basins are in doubt. Löwdin's depend on the projection, and show only trends.", "added_atoms": [{"atoms": "4 Br, bonded to 2 Mo", "height_over_those_Å": 1.96, "Bader_charge_e": -0.5, "Löwdin_charge_e": -0.23, "Br–Mo": {"length_Å": 2.621, "ICOHP_eV": -2.47, "ICOBI": 0.41}}, {"atoms": "4 Br, bonded to 4 Mo", "height_over_those_Å": 1.8, "Bader_charge_e": -0.49, "Löwdin_charge_e": -0.15, "Br–Mo": {"length_Å": 2.778, "range_Å": [2.7, 2.85], "ICOHP_eV": -1.43, "ICOBI": 0.23}}], "lowest_and_highest_added_atom_over_the_starting_top_Å": [1.88, 2.05], "mean_distance_to_the_nearest_like_added_atom_Å": {"Br": 3.14}, "the_surface's_atoms": [{"atoms": "8 Mo, bonded to 3 Br of the added atoms", "rise_Å": 0.09, "Bader_charge_e": [-0.1, 0.42], "change_of_Löwdin_charge_e": 0.22, "back_bonds_an_atom": {"before": 6.0, "kept": 6.0, "new": {"Mo": 0.5}}, "kept_back_bonds": {"to": "Mo", "length_Å": [2.713, 2.919], "ICOHP_eV": [-2.18, -1.62], "ICOBI": [0.605, 0.438]}}], "broken_back_bonds_in_the_cell": 0, "the_cell's_net_and_summed_absolute_moments_μB": {"before": [6.67, 10.8], "after": [6.72, 11.2], "note": "9.3 of that last sum lies on the held atoms at the slab's back, and not in the modified layer."}}, "levels_eV": {"work_function_before_and_after": {"r²SCAN+rVV10": [4.15, 4.77], "RPBE": [3.91, 4.45], "rev-vdW-DF2": [4.36, 4.77]}, "its_change": {"r²SCAN+rVV10": 0.62, "RPBE": 0.54, "rev-vdW-DF2": 0.42}}, "other_structures": {"others_that_r²SCAN+rVV10_relaxed_to_within_0.01_to_0.2_eV_a_cell": 1, "some_with_other_sites_or_bonds (which needn't be the next lowest)": [{"r²SCAN+rVV10_energy_above_this_one_eV_a_cell": 0.12, "added_atoms": "4 Br bonded to 2 Mo; 4 Br bonded to 4 Mo. Broken bonds of the surface's own: 2. New ones: 2."}]}, "structure": {"about": "Relaxed in r²SCAN+rVV10, in Cartesian Å, and without its 32 deepest atoms.", "cell": [[8.893, 0.0, 0.0], [0.0, 8.893, 0.0], [0.0, 0.0, 29.0]], "added": ["Br 7.78 7.78 13.35", "Br 5.56 5.56 13.35", "Br 3.33 3.33 13.35", "Br 1.11 1.11 13.35", "Br 0.01 4.43 13.19", "Br 4.46 8.88 13.19", "Br 2.21 6.68 13.19", "Br 6.66 2.23 13.19"], "others": ["Mo 4.23 6.68 11.39", "Mo 2.44 8.88 11.39", "Mo 8.68 2.23 11.39", "Mo 6.88 4.44 11.39", "Mo 4.46 2.01 11.39", "Mo 0.01 6.46 11.39", "Mo 2.21 4.66 11.39", "Mo 6.66 0.21 11.39", "Mo 2.24 2.20 9.86", "Mo 6.69 6.65 9.86", "Mo 8.87 0.02 9.86", "Mo 4.43 4.47 9.86", "Mo 0.03 4.42 9.77", "Mo 4.47 8.86 9.77", "Mo 6.64 2.25 9.77", "Mo 2.19 6.70 9.77", "Mo 4.46 6.66 8.28", "Mo 6.66 4.46 8.28", "Mo 0.01 2.21 8.28", "Mo 8.88 6.68 8.28", "Mo 2.21 0.01 8.28", "Mo 2.23 4.43 8.28", "Mo 4.44 2.24 8.28", "Mo 6.68 8.88 8.28"]}, "notes_on_the_results": {"doubts": ["It's magnetic in r²SCAN+rVV10 (11.2 μB over all atoms) but hardly or not at all in RPBE, so that may be r²SCAN's known excess of magnetism.", "Of the starting surface: It's magnetic in r²SCAN+rVV10 (10.8 μB over all atoms) but hardly or not at all in RPBE, so that may be r²SCAN's known excess of magnetism."]}, "run_times": ["r²SCAN+rVV10 relaxation of the starting surface in our DFT code, with other functionals' single points (56 atoms): 2,791 s on 32 vCPUs (AMD EPYC).", "r²SCAN+rVV10 relaxations of a gas in our DFT code, with other functionals' single points, 7 runs (1 to 6 atoms): 29 to 1,034 s each on 8 vCPUs (AMD EPYC).", "r²SCAN+rVV10 relaxations with the treatment undone, in our DFT code (56 atoms): 1,593 s on 32 vCPUs (AMD EPYC 9755).", "r²SCAN+rVV10 relaxations of the surfaces that products leave behind, in our DFT code, with other functionals' single points, 2 runs (55 to 58 atoms): 1,841 to 8,018 s each on 32 vCPUs (AMD EPYC).", "basin hopping on the learned potentials PET-MAD-XS and PET-MAD-S (1.6), 3 runs (64 atoms): 679 to 936 s each on 16 vCPUs (Intel Xeon).", "r²SCAN+rVV10 relaxations of a coverage's candidates in our DFT code, with other functionals' single points (64 atoms): 5,002 s on 32 vCPUs (AMD EPYC).", "relaxations with a learned potential, and not DFT, 3 runs (64 atoms): 1 to 3 s each on one shared H100."]}